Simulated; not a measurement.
{"formula": "CsRuO4", "space_group": "I4_1/a", "property": "refractive index and optical absorption", "method": {"name": "r²SCAN by independent particles, moved to HSE06's gap, without excitons, local fields, phonons or spin–orbit coupling", "program": "dft", "known_error": "We have no test on magnets, and in our tests on 54 other crystals with direct gaps over 1.2 eV, it missed the refractive index measured below the gap by 3% on average."}, "notes": ["The onsets share the error of HSE06's gap. In our one test on a magnet of a 4d or 5d metal HSE06's gap was about 2 eV wider than the measured one, and in 44 magnetic insulators of 3d metals it missed by 0.7 eV on average.", "The remaining notes are on the crystal's structure and ground state.", "r²SCAN can choose the wrong magnetic order, or give one to a crystal that really has none."], "caution": "Some of these results are doubtful; see the notes after them.", "values": {"refractive_index_at_long_wavelengths": 1.95, "electronic_permittivity": 3.8, "refractive_index_at_589_nm": 1.87, "refractive_index_at_589_nm_by_polarisation": {"across c": 1.85, "along c": 1.9}, "birefringence_at_long_wavelengths": 0.093, "birefringence_at_589_nm": 0.126, "abbe_number": null, "onset_of_direct_absorption_at_1_per_μm_eV": 1.68, "onset_above_band_gap_eV": 0.08, "onset_of_direct_absorption_at_10_per_μm_eV": 1.73, "direct_absorption_at_589_nm_per_μm": 3.3, "efficiency_of_an_ideal_solar_cell_0.5_μm_thick_by_direct_absorption_percent": 14.5}, "structure": {"origin_choice": 2, "cell": {"a": 5.866, "c": 14.602}, "sites": [["Cs", "4a", 0, 0.25, 0.125], ["Ru", "4b", 0, 0.25, 0.625], ["O", "16f", 0.0439, 0.0067, 0.6888]], "relaxed_in": "r²SCAN", "starting_structure": "a guess, made by putting other elements into another crystal's structure, and relaxing or resizing it with learned potentials"}, "ground_state": {"method": "r²SCAN", "program": "dft", "energy_above_hull_meV_per_atom": 0, "magnetic_order": "antiferromagnetic"}, "notes_on_the_results": {"notes": ["Every transition is moved up by 1.40 eV, which makes the least direct gap 1.64 eV, as in HSE06. The band gap in HSE06 is 1.61 eV, and without phonons nothing is absorbed between the two.", "The transition across r²SCAN's least direct gap is forbidden or nearly so: its Kane energy 2|p|²/m is under 0.01 eV. No transition at that point up to 3.0 eV higher has a mean Kane energy of 1 eV. But absorption is strong just above that gap, so the transition across the least direct gap doesn't describe the edge.", "The polarisations' onsets lie close together: their spread, from where one reaches 1 per μm to where all do, is 0.06 eV.", "Up to 9 eV, the mean ε₂, smoothed by 0.1 eV, has 8 peaks, of which the lowest in energy and the most prominent are 1.4 at 1.8 eV, 4.5 at 4.7 eV, 5.3 at 5.1 eV and 5.2 at 8.6 eV.", "Light of 589 nm lies above the direct gap, so the index there is the real part of a complex one, which we haven't tested and which can change fast with the wavelength. The mean index rises by 0.5412 from 656 to 486 nm, for an Abbe number of 1.6, which doesn't count, since the crystal absorbs at or near those wavelengths.", "Sunlight (AM1.5G) offers 25.3 mA/cm² above the band gap of 1.61 eV, of which a film 500 nm thick on a mirror, with no reflection at its front, absorbs 12.3. With only the radiative loss of a perfect absorber with that gap, a film's efficiency would be 14.5%. That is as uncertain as the absorption near the edge.", "The shift exceeds the gap that it corrects, so the strength of the absorption near the edge is uncertain. Where that absorption is strong, the index is uncertain too, even at long wavelengths. In a magnet one shift for all transitions is crude, and those within an ion's own shell, which colour many such crystals, are missing.", "The order of its spins splits polarisations that the given structure makes alike, so the spread of the onsets is unsure, and the birefringence may owe something to that order.", "HSE06 can hold up moments and open a false gap in a compound of a 4d or 5d metal that is really a metal, as many ruthenates and molybdates are.", "The remaining notes are on the crystal's structure and ground state.", "The crystal's relaxation moved far from the starting structure.", "Without a U, the gap in r²SCAN of a compound with moments on an open d shell can be several times too narrow.", "The ground state leaves out spin–orbit coupling, which is strong on Ru, and can change or remove the moments, and with them the order and any gap."]}, "run_times": {"this_property": ["HSE06 single point with band energies (24 atoms, 3×3×3 k-mesh, bands at 9 k-points, spin-polarised): 2.7 min on 32 vCPUs (Intel Xeon).", "r²SCAN single point with independent-particle optics (24 atoms, 216 k-points, 108-point k-mesh for the optics, 214 bands, k·p interpolation between the k-points, spin-polarised): 2.8 min on 16 vCPUs (Intel Xeon).", "r²SCAN single point with independent-particle optics (24 atoms, 216 k-points, 1 k-point for the optics, 50 empty bands, spin-polarised): 87 s on 16 vCPUs (AMD EPYC).", "Together these used 2.6 vCPU-hours."]}}